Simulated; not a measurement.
{"property": "capture of carriers at a defect's level", "host": "germanium", "formula": "Ge", "space_group": "Fd-3m", "defect": "Fe on a site of Ge", "symbol": "Fe_Ge", "level": "(-1/-2)", "series": ["Capture at the levels of Fe_Ge in germanium", "Capture at the (-1/-2) level of Fe_Ge in germanium, alone and with a neighbouring defect", "Capture at the (-1/-2) level of defects on a site of Ge in germanium", "Capture at the (-1/-2) level of Fe on a group-IV site, in several hosts"], "method": "Every value is calculated by DFT, and not measured, in our plane-wave PAW DFT code. Each is under its method's name: the screened hybrid HSE06; DD-r²SCAN, which is r²SCAN with a share of 1/ε∞ = 0.065 of unscreened exact exchange; the middle-range hybrid HISS; or plain r²SCAN, whose gap is too narrow. The cell has 216 sites, on the measured lattice (at 298 K, doi:10.1107/S0021889875010965), with a shifted 2×2×2 k-mesh and smooth cutoffs centred on 390 eV (HSE06 and HISS) and 510 eV (DD-r²SCAN and r²SCAN). The defect's runs and the band edges take large frozen cores for Ge. Each charge's start came from a search of many sites, shapes and spins in r²SCAN and HSE06. HSE06 relaxed those starts. To find two states that a downhill path joins, one charge's structure is then given the other charge and relaxed. Each method relaxed both states at those spins, and followed each along the line through the minima, with closed shells kept unpolarised. Lower electronic states were searched for at both minima's structures, and not at the other points. The points take a looser SCF tolerance than the default, which moved a test's energy by under 0.2 meV. Where the carrier leaves its orbital on the defect, the difference of the two curves is extended as a straight line. Levels have Kumagai and Oba's correction (Phys. Rev. B 89, 195205), and count from that method's own band edges. Cross-sections follow Alkauskas, Yan and Van de Walle (Phys. Rev. B 90, 075202), on each method's anharmonic curves. All take HSE06's electron–phonon coupling with the bands within 26 meV of the edge, uncorrected for the cell's charge, and a point charge's Sommerfeld factor at HSE06's harmonic mean mass. That analysis is by our own code. There is no spin–orbit coupling, dispersion term, vibrational entropy or narrowing of the gap by vibrations.", "lab_check": {"result": "This kind missed most of the marks that were set before it was compared with measurements. Only its levels passed. The figures are HSE06's, mostly for Si, Ge and GaN, and no gate oxide or silicon nitride was checked.", "levels": "Passed in HSE06 and DD-r²SCAN, and missed in the other two. 55 of 57 were found, and missed by 0.13 eV on average (10% of the gap), and by up to 0.67. DD-r²SCAN's missed by 0.13, HISS's by 0.18 and r²SCAN's by 0.28. Differences within a host missed by 0.14 eV, which is 90% of their mean size, though those over 0.2 eV had the right sign in 93% of pairs. The only three in oxides (Ga₂O₃ and ZnO) were all about 0.4 eV too shallow (34 to 71% of their depth). HSE06's gaps of GaN and AlN are 8% too narrow, and the other hybrids' 5 to 16% too wide. Oxides' gaps may be further off.", "relaxation_energies": "Missed. 20 were too large by 0.17 eV on average (53% of the measured mean), as an offset and not a factor, and the other hybrids' were larger still. In GaN about 0.07 eV of that comes from how the measured ones are defined. Changes within a host were good to 28%, and those over 0.1 eV had the right sign in 96% of pairs. Ten phonon energies were 37% too low, largely as they leave out the ions beyond the cell.", "light": "Missed. All 16 energies were too low, by 0.45 eV on average (17%; DD-r²SCAN's missed by 12% and HISS's by 11%) and by up to 1.3 in ZnO, though changes over 0.2 eV within a host all had the right sign. Ten widths in GaN were within 11% on average, but their order was unreliable.", "cross_sections": "Missed badly. 30 of 44 got a value. The 16 that release under three times their relaxation energy were off by a median factor of 10, and by up to 10⁵. The other 14 were off by a median factor of about 6,000, and by up to 10¹⁰ or more, nearly all too low, as were all 7 at attractive centres.", "barriers": "Missed. The cross-sections' own had a value for only 11, which missed by 0.02 eV on average, or as much as their size. Of the 16 classical barriers on the curves, 8 were under 0.1 eV, and the rest were 0.12 to 2.3 eV. So a high barrier or a small cross-section here doesn't show that the real capture is slow."}, "known_error": "A random sample, of 69 levels of 25 defects, was repeated in HSE06 in a cell about twice as large, at one k-point. In gaps over 2 eV the levels moved by 0.3% of the gap on average, the relaxation energies by 1.5% of their mean and the barriers by 5% of theirs. In narrower gaps those were 1.3%, 7% and 27%, the last mostly in a few cases. Cross-sections typically moved under twofold, but at worst by over 10⁵ (in Ge). By the later, fuller set of those repeats, about one in nine distances between the minima, and one in seven Huang–Rhys factors, moved by 10% or more. Searching 26 crossings in all coordinates changed their barriers by about 20% of their mean, and lowered 5 by over 0.1 eV. In a small cell, VASP's HSE06 repeated 172 sums of the two relaxation energies to 0.3% of their mean in the wider gaps, and to 0.5% in the narrower. In one more it ended in another electronic state, and was 55% higher. A barrier that rests on an extended curve is rough. Searching 47 defects again, with three times the random moves, found a state that was over 0.1 eV lower at 5 of their 154 stable charges (3%), all in oxides.", "definitions": "Q is the mass-weighted distance along the straight line from the higher charge's minimum (x = 0) to the lower's (x = 1). A charge's relaxation energy is its energy at the other's structure above its own minimum. Its phonon energy is from the cell's curvature along Q about that minimum, and its Huang–Rhys factor counts the phonons in its relaxation. A barrier on the curves is the least classical energy at which the two states meet, with the carrier at its band's edge. Tunnelling or a crossing off the line can make a real activation energy far lower, and a repulsive centre's field adds to it. Marcus's is (released − λ)²/4λ, for the mean relaxation energy λ, where the two are within twofold. A capture is inverted if it releases more than the final charge's relaxation energy. Light's energies are vertical ones, between the level and that band's edge. They're given where they lie in the gap and both charges keep the carrier on the defect, and don't show that it glows. A width is at half height, for a Gaussian. It takes one vibration along the line for all those in the cell, and so is narrower than they would give wherever soft and stiff ones both take part. A cross-section is for direct capture by many phonons alone, into one final structure, and is the coefficient over √(3kT/m), with the density-of-states mass. It leaves out capture through excited or hydrogen-like states, other vibrations, Auger capture and light, so a real one can be far larger. The carrier is taken to be in its band, though many oxides trap holes by themselves. A host's atom between the sites, with an empty site beside it, has sometimes just swung aside by about 1 Å, with its bonds whole. A small v is a vacancy.", "notes_with_values_in_HSE06_unless_they_name_another_method": ["Some of these results are doubtful; see the notes after them."], "band_gap_eV": {"HSE06": 0.79, "DD-r²SCAN": 0.7, "HISS": 1.06, "r²SCAN": 0.45}, "level_above_valence_band_eV": {"HSE06": 0.49, "DD-r²SCAN": 0.61, "HISS": 0.45, "r²SCAN": 0.5}, "distance_between_the_minima_u½Å": {"HSE06": 0.92, "DD-r²SCAN": 1.02, "HISS": 0.84, "r²SCAN": 1.08}, "longest_move_of_an_atom_Å": {"HSE06": 0.02, "DD-r²SCAN": 0.03, "HISS": 0.02, "r²SCAN": 0.04}, "states": [{"charge": -1, "net_spin_μB": 5, "structure_in_HSE06": "One Fe lies on a 4-fold site of Ge, with 4 Ge at 2.42 Å.", "relaxation_energy_eV": {"HSE06": 0.04, "DD-r²SCAN": 0.05, "HISS": 0.03, "r²SCAN": 0.05}, "phonon_energy_meV": {"HSE06": 19, "DD-r²SCAN": 19, "HISS": 20, "r²SCAN": 19}, "Huang_Rhys_factor": {"HSE06": 1.9, "DD-r²SCAN": 2.4, "HISS": 1.7, "r²SCAN": 2.7}}, {"charge": -2, "net_spin_μB": 4, "structure_in_HSE06": "One Fe lies on a 4-fold site of Ge, with 4 Ge at 2.40 Å.", "relaxation_energy_eV": {"HSE06": 0.04, "DD-r²SCAN": 0.05, "HISS": 0.03, "r²SCAN": 0.05}, "phonon_energy_meV": {"HSE06": 19, "DD-r²SCAN": 19, "HISS": 20, "r²SCAN": 19}, "Huang_Rhys_factor": {"HSE06": 1.9, "DD-r²SCAN": 2.4, "HISS": 1.7, "r²SCAN": 2.6}}], "electron_capture": {"reaction": "Fe_Ge(-1) + e⁻ → Fe_Ge(-2)", "centre": "repulsive", "energy_released_eV": {"HSE06": 0.3, "DD-r²SCAN": 0.09, "HISS": 0.61, "r²SCAN": -0.05}, "barrier_on_the_curves_eV": {"HSE06": 0.51, "DD-r²SCAN": 0.01, "HISS": "over 2.5", "r²SCAN": 0.05}, "Marcus's_barrier_eV": {"HSE06": 0.49, "DD-r²SCAN": 0.01, "HISS": "over 2.5", "r²SCAN": 0.05}, "emitted_light_eV": {"HSE06": 0.26, "HISS": 0.58}, "its_width_at_0_K_eV": {"HSE06": 0.06, "HISS": 0.06}, "absorbed_light_that_frees_the_carrier_eV": {"HSE06": 0.34, "DD-r²SCAN": 0.14, "HISS": 0.65}, "no_cross_section": "No usable electron–phonon coupling was obtained."}, "hole_capture": {"reaction": "Fe_Ge(-2) + h⁺ → Fe_Ge(-1)", "centre": "attractive", "energy_released_eV": {"HSE06": 0.49, "DD-r²SCAN": 0.61, "HISS": 0.45, "r²SCAN": 0.5}, "barrier_on_the_curves_eV": {"HSE06": 1.52, "DD-r²SCAN": 2.0, "HISS": 1.29, "r²SCAN": 1.12}, "Marcus's_barrier_eV": {"HSE06": 1.44, "DD-r²SCAN": 1.76, "HISS": 1.32, "r²SCAN": 0.99}, "emitted_light_eV": {"HSE06": 0.46, "DD-r²SCAN": 0.57, "HISS": 0.42, "r²SCAN": 0.45}, "its_width_at_0_K_eV": {"HSE06": 0.06, "DD-r²SCAN": 0.07, "HISS": 0.06, "r²SCAN": 0.07}, "absorbed_light_that_frees_the_carrier_eV": {"HSE06": 0.53, "DD-r²SCAN": 0.66, "HISS": 0.48}, "no_cross_section": "No usable electron–phonon coupling was obtained."}, "agreement_between_methods": {"the_level_lies": {"in the gap's upper half": "HSE06 and DD-r²SCAN", "in the gap's lower half": "HISS", "outside the gap": "r²SCAN"}, "the_lower_barrier_on_the_curves_is": {"the electron's": "HSE06, DD-r²SCAN and r²SCAN", "the hole's": "HISS"}, "the_electron's_capture_is": {"inverted": "HSE06, DD-r²SCAN and HISS", "not inverted": "r²SCAN"}, "the_hole's_capture_is": {"inverted": "HSE06, DD-r²SCAN, HISS and r²SCAN"}, "range_of_λ_among_the_hybrids_as_percent_of_its_mean": 32}, "atoms_in_HSE06": {"orbital_that_takes_the_carrier": "By Löwdin's projections at x = 0.5 and one k-point, which can make like atoms differ, it has 92% on Fe1 (mostly d), and 0% on the half of the atoms that is furthest from the defect.", "bonds_and_near_distances_that_change_most_Å_from_-1_to_-2": ["Ge3–Fe1 2.423 → 2.403", "Ge4–Fe1 2.423 → 2.403", "Ge2–Fe1 2.423 → 2.403", "Ge1–Fe1 2.423 → 2.403", "Ge6–Ge8 2.444 → 2.437", "Ge5–Ge7 2.444 → 2.437"], "columns": "atom | place at x = 0, in Å from the defect's middle | move to x = 1, in Å | moments at x = 0 and 1, in μB", "nearest_atoms": ["Fe1 | 0.00 0.00 0.00 | 0.00 0.00 0.00 | 3.75 3.43", "Ge1 | 1.40 -1.40 -1.40 | -0.01 0.01 0.01 | 0.10 0.04", "Ge2 | 1.40 1.40 1.40 | -0.01 -0.01 -0.01 | 0.10 0.04", "Ge3 | -1.40 1.40 -1.40 | 0.01 -0.01 0.01 | 0.10 0.04", "Ge4 | -1.40 -1.40 1.40 | 0.01 0.01 -0.01 | 0.10 0.04", "Ge5 | 2.83 0.02 2.83 | 0.00 0.02 0.00 | 0.03 0.01", "Ge6 | -2.83 0.02 -2.83 | 0.00 0.02 0.00 | 0.03 0.01", "Ge7 | 4.25 1.41 4.25 | 0.01 -0.01 0.01 | 0.02 0.01", "Ge8 | -4.25 1.41 -4.25 | -0.01 -0.01 -0.01 | 0.02 0.01"]}, "curves_in_HSE06": {"columns": "x | Q in u½Å | the cell's energy in eV above its own minimum, of Fe_Ge(-1) | of Fe_Ge(-2). Brackets mark a point that the curve leaves out, as one charge's electrons are changing their state there or before it, and a dash one that wasn't obtained.", "points": ["-8.62 | -7.91 | 2.593 | 3.196", "-6.29 | -5.77 | 1.395 | 1.859", "-4.10 | -3.76 | 0.597 | 0.918", "-1.97 | -1.80 | 0.139 | 0.314", "0.00 | 0.00 | 0.000 | 0.036", "0.50 | 0.46 | 0.009 | 0.009", "1.00 | 0.92 | 0.036 | 0.000", "2.97 | 2.73 | 0.320 | 0.141", "5.06 | 4.64 | 0.931 | 0.602", "7.18 | 6.59 | 1.876 | 1.402", "9.40 | 8.62 | 3.216 | 2.601"]}, "host_crystal": {"primitive_cell_Å": ["0.0000 2.8289 -2.8289", "-2.8285 -2.8288 0.0000", "0.0000 2.8289 2.8289"], "supercell_matrix": [[3, 6, 3], [3, 0, 3], [3, 0, -3]], "nearest_image_Å": 17, "means_over_directions_in_HSE06": {"optical_permittivity": 15.36, "static_permittivity": 15.4}, "masses_of_one_band_and_valley_in_HSE06": {"electron": {"density_of_states": 0.21, "harmonic_mean": 0.12}, "hole": {"density_of_states": 0.39, "harmonic_mean": 0.077}}}, "notes_on_the_results": {"notes_with_values_in_HSE06_unless_they_name_another_method": ["In r²SCAN the level lies outside the gap, so one of the two charges would give up its carrier to a band."]}, "run_times": ["HSE06 relaxation and search for lower electronic states in our DFT code, 3 runs (216 atoms): 133 to 166 s each on one H200.", "HSE06 in our DFT code: both charges' relaxations, the points of both curves, and the searches for lower electronic states (216 atoms): 877 s on one H200.", "HSE06 relaxation of the perfect supercell, and band edges in the primitive cell, in our DFT code (216 atoms): 19 s on one H200.", "DD-r²SCAN in our DFT code: both charges' relaxations, the points of both curves, and the searches for lower electronic states (216 atoms): 1,240 s on one H200.", "DD-r²SCAN relaxation of the perfect supercell, and band edges in the primitive cell, in our DFT code (216 atoms): 24 s on one H200.", "HISS in our DFT code: both charges' relaxations, the points of both curves, and the searches for lower electronic states (216 atoms): 1,169 s on one H200.", "HISS relaxation of the perfect supercell, and band edges in the primitive cell, in our DFT code (216 atoms): 32 s on one H200.", "r²SCAN in our DFT code: both charges' relaxations, the points of both curves, and the searches for lower electronic states (216 atoms): 4,348 s on 32 vCPUs (AMD EPYC).", "r²SCAN relaxation of the perfect supercell, and band edges in the primitive cell, in our DFT code (216 atoms): 76 s on 32 vCPUs (AMD EPYC)."]}